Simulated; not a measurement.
{"formula": "Tl2SrCuBr5", "space_group": "Cmc2_1", "property": "Bader charges", "method": {"name": "r²SCAN+rVV10, with Bader's analysis of the density", "program": "our DFT code", "known_error": "In our tests on over 100 crystals, our DFT code's and VASP's mean charges of an element differed by 0.01 e in the median, and by about 0.3 e at most, in perchlorates, where our DFT code's match a calculation with all the electrons."}, "notes": ["Sites are numbered by element in the order of the structure's list, and are given only where an element's atoms differ by 0.05 e or more.", "A Bader charge is not an oxidation state: in a salt it's usually smaller, and in an alloy it also counts how the atoms share the space.", "Our own script averages the atoms' charges, and gives any maximum of the density on a bond between two like atoms of a non-metal or metalloid to those atoms.", "The values leave out spin–orbit coupling.", "The remaining notes are on the crystal's structure and ground state.", "r²SCAN binds monovalent Cu in halides too weakly against divalent Cu and the metal, by 0.3 to 0.5 eV for each Cu atom in our tests against measurement. So it makes the real CuCl, CuBr and CuI unstable, and halides with less Cu too stable.", "r²SCAN+rVV10 puts Cu's and Ag's filled d levels too high, so such a compound's gap is typically 1 to 2 eV too narrow, and can close.", "With spin–orbit coupling a gap in r²SCAN+rVV10 is usually too narrow, so it needn't be nearer the real one than the gap without."], "structure": {"cell": {"a": 4.343, "b": 18.821, "c": 13.592}, "sites": [["Tl", "4a", 0, 0.1106, 0], ["Tl", "4a", 0, 0.1199, 0.3462], ["Sr", "4a", 0, 0.19, 0.659], ["Cu", "4a", 0, 0.4466, 0.2746], ["Br", "4a", 0, 0.0296, 0.6871], ["Br", "4a", 0, 0.2958, 0.0074], ["Br", "4a", 0, 0.3155, 0.3157], ["Br", "4a", 0, 0.3496, 0.6717], ["Br", "4a", 0, 0.4927, 0.9311]], "relaxed_in": "r²SCAN+rVV10", "starting_structure": "a calculated one from the Alexandria database"}, "values": {"mean_charges_e": {"Tl": 0.69, "Sr": 1.57, "Cu": 0.51, "Br": -0.69}, "charges_of_unlike_sites_e": {"Br1": -0.65, "Br2": -0.76, "Br3": -0.72, "Br4": -0.71, "Br5": -0.61}, "mean_basin_volumes_Å3": {"Tl": 30.4, "Sr": 19.1, "Cu": 15.8, "Br": 36.4}}, "ground_state": {"method": "r²SCAN+rVV10", "program": "our DFT code", "energy_above_hull_meV_per_atom": 29, "magnetic_order": "none"}, "run_times": {"this_property": ["Our DFT code, r²SCAN+rVV10 single point with Bader charges (18 atoms, 80 k-points): 32 s on 16 vCPUs (Intel Xeon)."]}}